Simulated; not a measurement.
{"formula": "LiNp2I8", "space_group": "P-1", "property": "refractive index and optical absorption", "method": {"name": "r²SCAN+rVV10 by independent particles, moved to HSE06's gap, without excitons, local fields, phonons or spin–orbit coupling", "program": "dft"}, "notes": ["Coordinates of k are in the reciprocal axes of the conventional cell.", "The remaining notes are on the crystal's structure and ground state.", "A partly filled 5f shell has several states in r²SCAN, and a calculation can end in one that is up to 0.1 eV per atom above the lowest, with another gap and another ranking of the magnetic orders.", "The ground state's moments on neptunium are the spins alone, without the orbital moments that spin–orbit coupling brings. The real moments on neptunium, and their order, may be quite different, or they may vanish.", "r²SCAN puts the filled 5f levels of neptunium too high and the empty ones too low, so the real gap may be much wider than r²SCAN's, as it was by 1.5 to 2 eV in our tests of three dioxides.", "r²SCAN+rVV10 can choose the wrong magnetic order, or give one to a crystal that really has none."], "caution": "Some of these results are doubtful; see the notes after them.", "structure": {"cell": {"a": 7.854, "b": 7.944, "c": 8.453, "alpha": 86.71, "beta": 89.79, "gamma": 62.52}, "sites": [["Li", "1a", 0, 0, 0], ["Np", "2i", 0.2428, 0.0193, 0.635], ["I", "2i", -0.0015, 0.1977, 0.3247], ["I", "2i", 0.0515, 0.6716, 0.1842], ["I", "2i", 0.4343, 0.794, 0.9279], ["I", "2i", 0.4458, 0.2686, 0.5744]], "relaxed_in": "r²SCAN+rVV10", "starting_structure": "a calculated one from the Alexandria database"}, "values": {"refractive_index_at_589_nm": null, "onset_of_direct_absorption_at_1_per_μm_eV": null}, "ground_state": {"method": "r²SCAN+rVV10", "program": "dft", "energy_above_hull_meV_per_atom": 58, "magnetic_order": "ferromagnetic", "kind_of_order_is_decided_in_this_method": false}, "notes_on_the_results": {"notes": ["The unshifted direct gap is under 0.15 eV. The dipoles grow as one over that gap, and a shift doesn't shrink them, so the absorption near the edge can be far too high. So none of the figures in these notes is given as a value.", "Optical spectrum by independent particles, in the DFT code with r²SCAN+rVV10, without excitons, local fields, phonons or spin–orbit coupling. Every transition is moved up by 0.36 eV, which makes the least direct gap 0.44 eV, as in HSE06. The band gap in HSE06 is 0.41 eV, and without phonons nothing is absorbed between the two.", "The transition across r²SCAN+rVV10's least direct gap, at the zone-boundary point k = (0.5, 0, 0), is weak: its Kane energy 2|p|²/m is 0.03 eV, as a mean over polarisations. No transition at that point up to 3.0 eV higher has a mean Kane energy of 1 eV. But absorption is strong just above that gap, from transitions at other k-points, so this one doesn't describe the edge, which is given no Kane energy.", "Averaged over polarisations, absorption reaches 1 per μm (10⁴ cm⁻¹) at 0.44 eV, which is 0.03 eV above the band gap of 0.41 eV, and 10 per μm at 0.52 eV. At 589 nm (2.10 eV) it is 3.5 per μm.", "Some polarisation reaches 1 per μm at 0.44 eV, and at 1.81 eV all of them do, a spread of 1.37 eV. The first polarisation lies at 12° from a and the last at 16° from b, 70° apart.", "Up to 7 eV, the mean ε₂, smoothed by 0.1 eV, has peaks of 7.6 at 0.5 eV, 0.91 at 1.1 eV, 2.8 at 3.6 eV and 3.9 at 5.3 eV.", "With the ions held, the mean permittivity is 7.76 in the static limit, for a long-wave index of 2.79 and a birefringence of 1.413. At 589 nm the mean refractive index is 2.25 (2.09 at 35° from b, 2.27 at 44° from a and 2.39 at 41° from c), with a birefringence of 0.302. That photon's energy lies above the direct gap, so the index there is the real part of a complex one, and can change fast with the wavelength. The mean index rises by 0.0452 from 656 to 486 nm, for an Abbe number of 27.8, which doesn't count, since the crystal absorbs at or near those wavelengths.", "Sunlight (AM1.5G) offers 66.9 mA/cm² above the band gap of 0.41 eV, of which a film 500 nm thick on a mirror, with no reflection at its front, absorbs 61.1. With only the radiative loss of a perfect absorber with that gap, the film's efficiency would be 9.2%.", "The shift exceeds the gap that it corrects, so the strength of the absorption near the edge is uncertain. In a magnet one shift for all transitions is crude, and those within an ion's own shell, which colour many such crystals, are missing. Local fields would lower the index and the absorption most for light polarised perpendicular to its layers. With Np, spin–orbit coupling could lower the edge by anything from almost nothing to about 1.2 eV, and no value from this spectrum is corrected for that. If p, d or f levels of Np and I form a band edge, spin–orbit coupling mixes them, which can brighten a weak or forbidden transition, though not one that parity forbids, and can shrink the spread between polarisations. r²SCAN+rVV10 misplaces the f levels of Np, so the transitions from or to them are unreliable.", "The remaining notes are on the crystal's structure and ground state.", "The crystal's relaxation moved far from the starting structure.", "The magnetic order is undecided, since the lowest states are too close to rank with confidence.", "The gap depends on the order: in r²SCAN+rVV10 and on the same k-points, another state, with opposed spins and no net moment, has a gap of 0.22 eV."], "on_the_method": {"known_error": "Our tests don't cover a spectrum that fails its checks."}}, "run_times": {"this_property": ["HSE06 single point with band energies, 3 runs (11 atoms, 3×3×3 k-mesh, spin-polarised): from 21 min (bands at 7 k-points) to 26 min (bands at 9 k-points) on 32 vCPUs (Intel Xeon), summing to 72 min.", "PBEsol+U single point, 2 runs (11 atoms, 8 k-points, spin-polarised): 35 s to 5.8 min each on 4 vCPUs (Intel Xeon).", "PBEsol+U search for the lowest filling of the orbitals (11 atoms, 8 k-points, spin-polarised, light settings): 3.8 min on 4 vCPUs (Intel Xeon).", "r²SCAN+rVV10 single point with independent-particle optics (11 atoms, 120 k-points, 102 empty bands, k·p interpolation between the k-points, spin-polarised): 25 min on 32 vCPUs (Intel Xeon).", "r²SCAN+rVV10 single point with independent-particle optics (11 atoms, 120 k-points, 1 k-point for the optics, 40 empty bands, spin-polarised): 20 min on 16 vCPUs (Intel Xeon).", "Together these used 58 vCPU-hours."]}}